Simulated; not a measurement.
{"formula": "SnO(SO4)", "space_group": "C2/c", "property": "Seebeck coefficient against doping and temperature", "of": {"carriers": "electrons"}, "method": {"name": "Boltzmann equation at a constant relaxation time, on r²SCAN's bands with spin–orbit coupling", "program": "The DFT code and BoltzTraP2 26.3.1", "known_error": "In our only tests with gaps over 1 eV in r²SCAN, on three oxides and TiCoSb, whose gaps reach 2.2 eV, it fell short of all 14 measured coefficients, typically by a third."}, "notes": ["BoltzTraP2 interpolated the bands from 146 k-points that symmetry leaves distinct, and misses further points near the edges by about 1 meV.", "Each mass is that of one parabolic band with as many electrons and the same conductivity or Seebeck coefficient.", "The values without an axis are for grains of all orientations side by side. In so low a symmetry the axes are the conductivity's principal ones, which are found anew at each doping and temperature.", "While one sign of carrier conducts, the coefficient depends on how the relaxation time changes with energy, and not on its length. The second set of values has scattering in proportion to the density of states, which in doped crystals missed measurements by more, nearly always falling short, and sometimes had the wrong sign.", "The highest power factor is sought among the dopings of 10¹⁷ to 10²¹ per cm³ that give the coefficient the carriers' own sign, and leave the Fermi level within 0.5 eV of the gap.", "Doping only moves the Fermi level in the static crystal's bands, which is crude at 10²¹ per cm³. Phonon drag and polarons are left out, and whether the crystal can be so doped or so heated isn't calculated.", "The remaining notes are on the crystal's structure and ground state.", "The gap in r²SCAN is typically 20 to 30% too narrow, by our tests."], "values": {"net_doping_per_cm3": [1e+18, 1e+19, 1e+20, 1e+21], "seebeck_coefficient_microvolt_per_K": {"300 K": [-432, -239, -84, -22], "600 K": [-523, -327, -147, -43], "900 K": [-578, -381, -193, -63]}, "seebeck_coefficient_with_scattering_by_density_of_states_microvolt_per_K": {"300 K": [-381, -193, -54, -6], "600 K": [-472, -277, -104, -12], "900 K": [-523, -326, -142, -20]}, "seebeck_coefficient_by_axis_microvolt_per_K": {"best conducting": {"300 K": [-433, -240, -86, -25], "600 K": [-526, -330, -150, -50], "900 K": [-582, -385, -198, -74]}, "second": {"300 K": [-431, -239, -83, -19], "600 K": [-522, -325, -145, -37], "900 K": [-574, -377, -189, -53]}, "third": {"300 K": [-431, -238, -83, -19], "600 K": [-521, -325, -145, -37], "900 K": [-574, -377, -189, -55]}}, "conductivity_over_relaxation_time_1e18_per_ohm_m_s": {"300 K": [0.045, 0.45, 4.3, 33], "600 K": [0.043, 0.43, 4.1, 32], "900 K": [0.041, 0.41, 4.0, 32]}, "conductivity_over_relaxation_time_by_axis_1e18_per_ohm_m_s": {"best conducting": {"300 K": [0.057, 0.57, 5.5, 47], "600 K": [0.055, 0.55, 5.4, 47], "900 K": [0.054, 0.54, 5.3, 46]}, "second": {"300 K": [0.039, 0.39, 3.7, 26], "600 K": [0.037, 0.37, 3.6, 26], "900 K": [0.035, 0.35, 3.4, 25]}, "third": {"300 K": [0.038, 0.38, 3.6, 26], "600 K": [0.036, 0.36, 3.5, 25], "900 K": [0.034, 0.34, 3.3, 24]}}, "fermi_level_above_the_conduction_band_bottom_eV": {"300 K": [-0.06, 0.0, 0.12, 0.49], "600 K": [-0.19, -0.06, 0.1, 0.49], "900 K": [-0.33, -0.15, 0.06, 0.47]}, "conductivity_mass_in_electron_masses": {"300 K": [0.63, 0.63, 0.66, 0.86], "600 K": [0.65, 0.66, 0.68, 0.87], "900 K": [0.68, 0.69, 0.71, 0.89]}, "seebeck_mass_in_electron_masses": {"300 K": [0.62, 0.62, 0.63, 0.72], "600 K": [0.63, 0.63, 0.64, 0.72], "900 K": [0.64, 0.64, 0.65, 0.72]}, "highest_power_factor_over_relaxation_time_1e10_W_per_m_K2_s": {"300 K": 3.3, "600 K": 9.0, "900 K": 16}, "doping_at_that_power_factor_per_cm3": {"300 K": 4e+19, "600 K": 1e+20, "900 K": 2e+20}, "seebeck_coefficient_at_that_power_factor_microvolt_per_K": {"300 K": -130, "600 K": -137, "900 K": -137}, "gap_of_these_bands_eV": 3.75}, "structure": {"cell": {"a": 6.978, "b": 8.288, "c": 7.085, "beta": 115.76}, "sites": [["Sn", "4a", 0, 0, 0], ["S", "4e", 0, 0.3361, 0.25], ["O", "4e", 0, 0.9103, 0.25], ["O", "8f", 0.0891, 0.2345, 0.1355], ["O", "8f", 0.1696, 0.4394, 0.4004]], "relaxed_in": "r²SCAN", "starting_structure": "a calculated one from the Alexandria database"}, "ground_state": {"method": "r²SCAN", "program": "dft", "energy_above_hull_meV_per_atom": 24, "magnetic_order": "none"}, "notes_on_the_results": {"notes": ["The bands have a gap of 3.75 eV, against a gap of 3.74 eV without spin–orbit coupling.", "Within 0.3 eV of their bottom, the conduction bands have minima at Γ (one valley)."]}, "run_times": {"this_property": ["r²SCAN+SOC single point with band energies, 3 runs (14 atoms, 63 k-points): from 9 s (bands at 34 k-points) to 24 s (bands at 72 k-points) on 16 vCPUs, summing to 49 s.", "BoltzTraP2, band interpolation and Boltzmann transport (14 atoms, 10 bands, 146 irreducible k-points): 7 s on 4 vCPUs (Intel Xeon).", "BoltzTraP2, band interpolation and search for valleys (14 atoms, 10 bands, 146 irreducible k-points): 4 s on 4 vCPUs (Intel Xeon).", "Together these used 14 vCPU-minutes."]}}